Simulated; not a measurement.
{"formula": "BaCaLa2Se4", "space_group": "P2/m", "property": "electric field gradients and quadrupole couplings", "method": {"name": "r²SCAN+rVV10", "program": "dft", "known_error": "In our tests on 74 crystals, 83 quadrupole couplings of various elements lay typically 10% from the measured ones, and within 25% four times in five, though small ones can be far off."}, "notes": ["The gradients are for atoms at rest. Vzz is the tensor's principal value of largest size. A coupling is the size of eQVzz/h, for the isotope's tabulated quadrupole moment Q (Stone, IAEA, INDC(NDS)-0833, 2021). A site's number counts its element's sites in the structure's order."], "caution": "Some of these results are doubtful; see the notes after them.", "structure": {"cell": {"a": 7.542, "b": 4.326, "c": 7.605, "beta": 109.03}, "sites": [["Ba", "1a", 0, 0, 0], ["Ca", "1e", 0.5, 0.5, 0], ["La", "1f", 0, 0.5, 0.5], ["La", "1g", 0.5, 0, 0.5], ["Se", "2m", 0.2628, 0, 0.7505], ["Se", "2n", 0.2662, 0.5, 0.2599]], "relaxed_in": "r²SCAN+rVV10", "starting_structure": "a calculated one from the Alexandria database"}, "values": {"sites": {"Ba": {"Vzz_1e21_V_per_m2": 2.22, "asymmetry": 0.55, "isotope": "137Ba", "quadrupole_coupling_size_MHz": 12.7, "highest_NQR_line_MHz": 6.64}, "Ca": {"Vzz_1e21_V_per_m2": 0.26, "asymmetry": 0.69, "isotope": "43Ca", "quadrupole_coupling_size_MHz": 0.255, "highest_NQR_line_MHz": 0.052}, "La1": {"Vzz_1e21_V_per_m2": -1.47, "asymmetry": 0.32, "Vzz_axis": "at 47° to its shortest bond (to Se)", "isotope": "139La", "quadrupole_coupling_size_MHz": 7.32, "highest_NQR_line_MHz": 1.55}, "La2": {"Vzz_1e21_V_per_m2": 1.46, "asymmetry": 0.11, "Vzz_axis": "at 50° to its shortest bond (to Se)", "isotope": "139La", "quadrupole_coupling_size_MHz": 7.29, "highest_NQR_line_MHz": 1.56}, "Se1": {"Vzz_1e21_V_per_m2": -5.33, "asymmetry": 0.0}, "Se2": {"Vzz_1e21_V_per_m2": 5.31, "asymmetry": 0.01}}}, "ground_state": {"method": "r²SCAN+rVV10", "program": "dft", "energy_above_hull_meV_per_atom": 72, "magnetic_order": "none"}, "notes_on_the_results": {"notes": ["At Ba, Ca, Se1 and Se2, a coarser mesh of k-points may change the gradient by up to a quarter, or by 0.04 × 10²¹ V/m² where it is small."]}, "run_times": {"this_property": ["r²SCAN+rVV10 single point with electric field gradients, 2 runs (8 atoms): 28 s (864 k-points) and 34 s (1,760 k-points) on 16 vCPUs (AMD EPYC)."]}}